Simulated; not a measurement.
{"formula": "SrRhBi", "space_group": "P2_1/m", "property": "Bader charges", "method": {"name": "r²SCAN+rVV10, with Bader's analysis of the density", "program": "our DFT code", "known_error": "In our tests on over 100 crystals, our DFT code's and VASP's mean charges of an element differed by 0.01 e in the median, and by about 0.3 e at most, in perchlorates, where our DFT code's match a calculation with all the electrons."}, "notes": ["A Bader charge is not an oxidation state: in a salt it's usually smaller, and in an alloy it also counts how the atoms share the space.", "Our own script averages the atoms' charges, and gives any maximum of the density on a bond between two like atoms of a non-metal or metalloid to those atoms.", "Electrons between the atoms, as in an electride, count as an atom's unless the density has a maximum there.", "The values leave out spin–orbit coupling."], "structure": {"cell": {"a": 5.684, "b": 4.551, "c": 7.099, "beta": 105.95}, "sites": [["Sr", "2e", 0.2129, 0.25, 0.2262], ["Rh", "2e", 0.642, 0.25, 0.0615], ["Bi", "2e", 0.2749, 0.25, 0.7272]], "relaxed_in": "r²SCAN+rVV10", "starting_structure": "a calculated one from the Alexandria database"}, "values": {"mean_charges_e": {"Sr": 1.38, "Rh": -0.83, "Bi": -0.55}, "mean_basin_volumes_Å3": {"Sr": 21.3, "Rh": 24.3, "Bi": 42.7}}, "ground_state": {"method": "r²SCAN+rVV10", "program": "our DFT code", "energy_above_hull_meV_per_atom": 108, "magnetic_order": "none"}, "notes_on_the_results": {"notes": ["The remaining notes are on the crystal's structure and ground state.", "Another structure of this formula, one from Alexandria in space group P2_1/c, lies 46 meV per atom below the crystal."]}, "run_times": {"this_property": ["Our DFT code, r²SCAN+rVV10 single point with Bader charges (6 atoms, 504 k-points): 23 s on 16 vCPUs (Intel Xeon)."]}}